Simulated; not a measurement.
{"formula": "Sr6N3Br2F", "space_group": "P-3m1", "property": "band gap", "method": {"name": "HSE06, without phonons or spin–orbit coupling, but for the values that name the coupling", "program": "dft", "known_error": "In our tests on 150 semiconductors to which it gave 1 to 4 eV, HSE06 missed the measured gap by 0.3 eV on average, and was up to about 1 eV too narrow in ionic ones."}, "structure": {"cell": {"a": 3.881, "c": 20.74}, "sites": [["Sr", "2c", 0, 0, 0.2913], ["Sr", "2d", "1/3", "2/3", 0.0647], ["Sr", "2d", "1/3", "2/3", 0.5793], ["N", "1a", 0, 0, 0], ["N", "2d", "1/3", "2/3", 0.3559], ["Br", "2d", "1/3", "2/3", 0.822], ["F", "1b", 0, 0, 0.5]], "relaxed_in": "r²SCAN", "starting_structure": "a calculated one, made by putting other elements into a structure from the Materials Project or the Crystallography Open Database and relaxing it with the learned potential PET-OMat"}, "values": {"band_gap_eV": 2.69, "gap_type": "indirect", "valence_top_at": "M", "conduction_bottom_at": "Γ", "least_direct_gap_eV": 2.84, "least_direct_gap_at": "Γ", "band_gap_with_spin_orbit_eV": 2.68}, "ground_state": {"method": "r²SCAN", "program": "dft", "energy_above_hull_meV_per_atom": 6, "band_gap_eV": 2.1, "magnetic_order": "none"}, "notes_on_the_results": {"notes": ["The gap with spin–orbit coupling is HSE06's, less the 0.01 eV that the coupling takes from the gap in r²SCAN on this structure."]}, "run_times": {"this_property": ["HSE06 single point with band energies (12 atoms, 36 k-points, bands at 4 k-points): 17 s on 16 vCPUs (AMD EPYC).", "r²SCAN+SOC single point with band energies (12 atoms, 36 k-points, with a search for the band edges over many further k-points): 23 s on 16 vCPUs (Intel Xeon).", "Together these used 11 vCPU-minutes.", "Of these, the runs added for a study of the band edges with spin–orbit coupling (methods run: r²SCAN+SOC) used 6.1 vCPU-minutes.", "A calculation may also rest on runs that weren't added for it."]}}